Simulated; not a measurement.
{"fragment": "cyclo[C(CHCH)CHCHCHCH]", "formula": "C7H6", "face": "RuAl(100)", "about": "Part of a network of reactions for the thermal atomic layer deposition of RuAl on itself. The slab was cut from the crystal at rev-vdW-DF2's lattice (a = 2.993 Å), and is 8.8 Å thick, with its lowest 57% of atoms held and Al outermost. In rev-vdW-DF2 it had the lowest surface energy of 8 endings of 5 low-index faces that aren't polar, each in its smallest cell, at chemical potentials midway between those of the film's equilibria with its two neighbouring solids. In rev-vdW-DF2's tests of this slab with Cl, CO and an adatom, a finer k-mesh than the energies' moved an energy of adsorption by up to 0.02 eV (0.9%), a wider cell (where the site was the same) by 0.02 eV (0.9%), and more held layers by 0.02 eV (1.2%), where the percentages are of those energies' mean size.", "method": "Plane-wave PAW DFT. rev-vdW-DF2 made the structures and vibrations, from starts that learned potentials proposed, and r²SCAN+rVV10, optB88-vdW and RPBE are single points on those structures. optB88-vdW is close kin to rev-vdW-DF2, so their agreement shows little, and RPBE has no dispersion, so it binds large fragments too weakly. A star marks what is adsorbed. Each fragment is alone in its cell on a clean face, where a film that grows is crowded and rough. Energies are electronic, with no zero-point energy unless they say so. The slab is Al48Ru36, with its lowest 48 atoms held, in a cell of 1.07 nm² by 25 Å, with a dipole correction. Its k-mesh is 2×2 shifted for structures and 3×3 for energies, which are extrapolated from a Gaussian smearing of 0.2 eV. Each energy had a search for lower electronic states. rev-vdW-DF2's also tested for a magnet, and the other methods have spin only where it found one. Free molecules and solids were relaxed in rev-vdW-DF2 too, in cells and meshes of their own, and each method has one cutoff for them and the slab. Atoms count as bonded within 1.22 times the sum of their covalent radii plus 0.1 Å, and hollows of different stacking aren't told apart. Wavenumbers are with the slab held still, so by the reduced mass the stretch of a bond to one of its atoms is too low, by up to about half where that atom is much the lighter.", "search": "The learned potential PET-MAD relaxed 112 starts, which were made by docking it at random sites. It then tried 96 changes to the lowest. Another learned potential relaxed 144 more starts. DFT relaxed 4 of the proposed structures.", "known_errors": ["Against 9 binding energies of H, O and small molecules on Ru, Rh and Ir, derived from measurements, the mean absolute error was 0.33 eV (29% of the mean size) in rev-vdW-DF2, 0.49 (43%) in r²SCAN+rVV10, 0.33 (29%) in optB88-vdW and 0.29 (25%) in RPBE. In rev-vdW-DF2, all of them were too strong. RPBE's error is mostly that of NH₃ and two alkanes, which it binds too weakly or not at all. In rev-vdW-DF2, 7 differences between them of over 0.2 eV (0.61 on average) were 25% off, and 100% had the right sign. So rev-vdW-DF2 missed our pass mark (0.2 eV and 25%, with differences under 50% off and 85% right in sign). Trends between faces are barely tested. No measured case had a halogen, a precursor or a large ligand, or was on Mo or a compound.", "A random 75 early fragments were searched again, about three times as hard and from another seed. In rev-vdW-DF2 that found a state over 0.1 eV lower (3% of a mean formation energy) in 6 of them, by at most 0.8 eV. The larger ones among them had had about 50 to 65 starts on PET-MAD, where later ones have 112."], "first_starts_that_became_something_else_on_PET-MAD": {"cyclo[C(CHCH)CHCCHCH]* + H*": 4, "cyclo[C(CHCH)CCHCHCH]* + H*": 3, "[CH][CH][C]1[CH]2[CH][CH][CH]12*": 1, "[CH]1[CH][CH]2[CH][CH]3[C]1[CH]23*": 1, "others": 3}, "formation_energy_eV": {"reaction": "7 CH4(g) → cyclo[C(CHCH)CHCHCHCH]* + 11 H2(g)", "rev-vdW-DF2": 7.21, "r²SCAN+rVV10": 8.43, "optB88-vdW": 7.06, "RPBE": 9.03, "range": "1.97 eV, 25% of their mean size (1.37 eV without RPBE)", "signs": "agree"}, "in_rev-vdW-DF2": {"bonded": "C to 2 Al; C to 1 Al (×2)", "bonds_to_the_slab_Å": {"C1–Al(s)": [2.04, 2.51], "C6–Al(s)": [2.26], "C12–Al(s)": [2.53]}, "own_bonds_Å": {"C1–C3": 1.38, "C3–C5": 1.45, "C5–C6": 1.45, "C6–C8": 1.44, "C8–C10": 1.39, "C5–C12": 1.42, "C10–C12": 1.43}, "bader_charge_e": -1.69, "bader_charges_e": {"C1": -0.78, "C3": -0.11, "C5": -0.09, "C6": -0.39, "C8": -0.09, "C10": -0.08, "C12": -0.25}, "work_function_eV": {"clean": 3.36, "with_it": 3.64}, "largest_move_of_a_slab_atom_Å": 0.23, "wavenumbers_cm-1": "65 85 108 145 212 234 260 388 425 498 571 589 674 721 732 752 781 822 858 906 915 1001 1016 1064 1103 1183 1211 1291 1321 1361 1384 1431 1475 2950 2979 3069 3083 3091 3106", "poses_and_their_eV_above_it_on_the_structures_mesh": [["C to 2 Al; C to 1 Al (×2)", 0.0], ["C to 2 Al; C to 1 Al (×3)", 0.22], ["C to 1 Al (×3)", 0.35]], "structure_Å": "C1 0.00 0.00 1.92; H2 0.98 -0.38 2.26; C3 -0.36 1.19 2.52; H4 0.34 1.73 3.16; C5 -1.68 1.79 2.43; C6 -2.94 1.07 2.37; H7 -3.00 0.00 2.60; C8 -3.98 2.02 2.66; H9 -5.03 1.77 2.79; C10 -3.42 3.29 2.77; H11 -3.95 4.22 2.97; C12 -2.00 3.17 2.59; H13 -1.27 3.96 2.77; Al(s) -0.71 -0.87 0.22; Al(s) 0.84 1.48 0.07; Al(s) -3.22 0.77 0.14; Al(s) -1.61 3.19 0.10"}, "run_times": ["a search for a fragment's poses with the learned potential PET-MAD (97 atoms): 922 s on 16 vCPUs (AMD EPYC).", "relaxations with a learned potential, and not DFT (97 atoms): 21 s on one shared H100.", "rev-vdW-DF2 relaxation of a slab, 5 runs (84 to 97 atoms): 28 to 257 s each on 16 vCPUs (AMD EPYC).", "rev-vdW-DF2 single point on a slab, with a search for lower electronic states, 3 runs (84 to 97 atoms): 19 to 378 s each on 16 vCPUs (AMD EPYC).", "r²SCAN+rVV10 single point on a slab, with a search for lower electronic states, 2 runs (84 to 97 atoms): 89 to 209 s each on 16 vCPUs (AMD EPYC).", "optB88-vdW single point on a slab, with a search for lower electronic states, 2 runs (84 to 97 atoms): 42 to 70 s each on 16 vCPUs (AMD EPYC).", "RPBE single point on a slab, with a search for lower electronic states, 2 runs (84 to 97 atoms): 21 to 44 s each on 16 vCPUs (AMD EPYC).", "rev-vdW-DF2 force constants of an adsorbate by finite differences in the DFT code, 3 runs (97 atoms): 386 to 552 s each on 16 vCPUs (AMD EPYC)."]}